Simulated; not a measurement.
{"material": "HfO2 with Nd on 6.25% of the cation sites and compensating vacancies on 1.56% of the O sites, as a (001) film at -2% biaxial strain", "series": ["HfO2 with 2 X on cation sites and 1 anion vacancy, in a cell of 32 formula units, as a (001) film at -2% strain: the element X changes", "Fluorite oxides with 2 Nd on cation sites and 1 anion vacancy, in a cell of 32 formula units, as a (001) film at -2% strain: the host changes", "HfO2 with 2 Nd on cation sites and 1 anion vacancy, in a cell of 32 formula units, as a (001) film: the strain changes"], "method": "Plane-wave PAW DFT in our DFT code, with static nuclei, in a neutral periodic cell of 32 formula units, Hf30Nd2O63. Structures were searched with the learned potential PET-MAD, which also proposed the steps, and relaxed on r²SCAN+rVV10's forces at the k-point (¼, ¼, ¼). Values in r²SCAN, PBEsol and LDA are each relaxed again in that functional, on its own lattice, and HSE06's are single points on the r²SCAN+rVV10 structures. Energies, gaps and charges are taken on four k-points that include Γ, after a search for lower electronic states, which also tries spin in the main method, and in the others if the gap is narrow. A gap is between the last filled and the first empty level there, a defect's included. The smooth cutoff is centred at 570 eV, or 510 eV in HSE06. The film is a bulk cell with no surfaces, whose plane is held at this strain from the same composition's stress-free polar phase (positive is tensile). It can stretch and shear out of that plane. The polar phase's long axis is a, its polar and spacer layers alternate along b, and its polar axis is c. Space groups are those of the pure oxides. The starting state was tested for a plateau by relaxing its atoms further, towards 0.001 eV/Å, and then its cell if they moved, and any fall of over 0.5 meV per formula unit was kept. The reversed states and any minimum on a route weren't tested so. The cations are in one fixed quasi-random arrangement. The 4f shell of Nd is held in the core. Coordinations are Hoppe's effective ones, with their weighted bond lengths. The dopants' and vacancies' sites aren't searched again in the reversed state, so it can differ in energy. Uniform reversal is a climbing elastic band on which the rows of anions along c are held in step, as is the ions' net shift along a and b. The atoms are otherwise free. A barrier is its top over the starting state. That top wasn't tested for a second unstable direction, so a lower way may lie beside it. The polarisation is half the charge that a reversal moves along c, by Berry phases. Those phases, and the images' and the reversed state's energies, are at (¼, ¼, ¼). The steepest slope is the field along c at which the band's own path would run downhill throughout. Nothing is relaxed in a field, so it only estimates the intrinsic coercive field. Real films switch by nuclei and moving walls, at lower fields. The free path holds no atoms, and its barrier depends on the cell's size. It was searched with PET-MAD, on which its way between the saddles rests. The other methods have only the saddle that is highest in the main one.", "known_errors": ["The checks against measurements give mean differences, for r²SCAN+rVV10 unless another method is named. Our marks were set beforehand. A value's is in brackets, and changes between compositions or stresses have to be within 50% of their size, with 80% going the right way.", "The polarisation by the tetragonal route, against spontaneous ones inferred from Y-doped HfO2 films: 12% off on 3 values (mark 20%). This met our marks.", "That polarisation, against √3 times the remanent one of (111) HfO2 films with Ce, Y or Zr: 2.1 times as large on 5 values (mark 20%); the changes are 46% off; 2 of 2 go the right way. This missed our marks. A remanent value counts only the part of a film that is polar and switches.", "The steepest slope of a uniform reversal's energy against its polarisation, on the route where it's least, against the coercive fields along c of (111) HfO2 films with Ce, Y or Zr: 7.7 times as large on 5 values (mark 50%). This missed our marks. Films switch by nuclei and moving walls.", "Barriers have no measured values. Other dopants weren't checked, nor the effects of vacancies or strain.", "VASP's r²SCAN+rVV10 differs by 4% on 22 barriers (of 74 meV per formula unit on average).", "In undoped crystals, on 24 barriers (of 106 meV per formula unit on average), the differences from the RPA are 5% for r²SCAN+rVV10, 7% for r²SCAN, 5% for PBEsol, 9% for LDA and 12% for HSE06.", "The free path is searched twice, the second time harder, and the lower sound one is kept. ", "Our DFT code warns that the Berry phases' mesh is coarse, but 2×2×4 k-points changed 15 polarisations by 0.3% at most.", "Another quasi-random arrangement of the dopants changed 48 uniform barriers by 11% on average, and 37 meV per formula unit at most."], "starting_state": {"r²SCAN+rVV10": {"a_b_c_A": [5.153, 4.94, 5.152], "angles_deg": [89.7, 90.0, 90.0], "volume_per_cation_site_A3": 32.78, "by_element": {"Nd": {"coordination": 6.4, "bond_A": 2.332, "bader_charge_e": 2.19}, "Hf": {"coordination": 6.7, "bond_A": 2.114, "bader_charge_e": 2.72}, "O": {"coordination": 3.4, "bond_A": 2.118, "bader_charge_e": -1.36}}, "mean_anion_shifts_from_fluorite_A": {"tetragonal_along_a": 0.336, "polar_along_c": 0.29, "antipolar_along_c": 0.291}, "mean_stress_in_the_plane_GPa": -9.6}, "gap_eV": {"r²SCAN+rVV10": 3.9, "HSE06": 4.97}}, "uniform_reversal": {"by the tetragonal structure": {"motion": "The threefold oxygens go back through their fluorite sites, and the same layers end polar.", "barrier_meV_per_formula_unit": {"r²SCAN+rVV10": 75.0, "r²SCAN": 71.8, "PBEsol": 65.8, "LDA": 63.7, "HSE06": 65.3}, "polarisation_uC_per_cm2": {"r²SCAN+rVV10": 53.8, "r²SCAN": 52.3, "PBEsol": 53.8, "LDA": 55.2}, "steepest_slope_as_a_field_there_and_back_MV_per_cm": {"r²SCAN": [22.6, 11.4], "PBEsol": [21.9, 12.4], "LDA": [23.2, 13.6]}, "reversed_state's_energy_meV_per_formula_unit": {"r²SCAN+rVV10": 41.8, "r²SCAN": 39.9, "PBEsol": 35.8, "LDA": 37.1}, "no_field": "In r²SCAN+rVV10 the band takes another way, or is too irregular for one.", "r²SCAN+rVV10": {"tetragonal_minimum": "a distorted one, in which only 38% of the Hf and Zr that could have eight bonds keep them", "anions'_mean_travel_against_the_cations_A": 0.554, "effective_charge_of_an_anion_over_that_travel_e": -2.02, "images": {"charge_switched_uC_per_cm2": [0.0, 3.7, 7.7, 16.4, 26.8, 39.6, 52.4, 57.1, 63.3, 71.9, 80.9, 89.3, 97.4, 107.1, 107.6], "energy_meV_per_formula_unit": [0.0, 12.4, 31.4, 49.5, 59.4, 45.6, 25.5, 36.1, 50.4, 67.3, 74.7, 68.2, 55.9, 55.1, 41.8], "largest_force_left_eV_per_A": 0.07}}, "top": {"r²SCAN+rVV10": {"a_b_c_A": [5.153, 4.94, 5.169], "angles_deg": [91.2, 89.7, 90.0], "volume_per_cation_site_A3": 32.88, "by_element": {"Nd": {"coordination": 7.6, "bond_A": 2.362, "bader_charge_e": 2.21}, "Hf": {"coordination": 6.4, "bond_A": 2.109, "bader_charge_e": 2.73}, "O": {"coordination": 3.3, "bond_A": 2.119, "bader_charge_e": -1.37}}, "mean_anion_shifts_from_fluorite_A": {"tetragonal_along_a": 0.25, "polar_along_c": -0.117, "antipolar_along_c": -0.094}, "mean_stress_in_the_plane_GPa": -10.2}, "gap_eV": {"r²SCAN+rVV10": 4.64, "HSE06": 5.78}}}, "with the layers changing roles": {"motion": "The spacer layers turn polar as the polar ones turn into spacers. Halfway is the Pbcn structure, or the tetragonal one where the antipolar shift vanishes.", "barrier_meV_per_formula_unit": {"r²SCAN+rVV10": 76.5, "r²SCAN": 75.6, "PBEsol": 67.2, "LDA": 63.7, "HSE06": 67.0}, "polarisation_uC_per_cm2": {"r²SCAN+rVV10": 55.3, "r²SCAN": 53.5, "PBEsol": 55.0, "LDA": 55.6}, "steepest_slope_as_a_field_there_and_back_MV_per_cm": {"r²SCAN+rVV10": [15.6, 7.8], "r²SCAN": [15.6, 7.3], "PBEsol": [14.2, 6.5], "LDA": [14.5, 6.7]}, "reversed_state's_energy_meV_per_formula_unit": {"r²SCAN+rVV10": 33.4, "r²SCAN": 32.1, "PBEsol": 31.0, "LDA": 33.3}, "antipolar_shift_near_halfway_A": {"r²SCAN+rVV10": 0.02, "r²SCAN": 0.03, "PBEsol": 0.02, "LDA": 0.02}, "r²SCAN+rVV10": {"anions'_mean_travel_against_the_cations_A": 0.57, "effective_charge_of_an_anion_over_that_travel_e": -2.02, "images": {"charge_switched_uC_per_cm2": [0.0, 4.7, 9.5, 14.5, 19.9, 25.7, 32.3, 39.2, 46.6, 55.0, 62.1, 69.3, 74.1, 81.3, 86.7, 92.1, 97.3, 101.8, 106.3, 110.6], "energy_meV_per_formula_unit": [0.0, 4.5, 16.0, 31.7, 48.0, 61.1, 68.8, 70.7, 69.3, 68.4, 71.3, 75.5, 76.4, 72.5, 65.6, 58.2, 51.0, 43.9, 36.9, 33.4], "largest_force_left_eV_per_A": 0.07}}, "top": {"r²SCAN+rVV10": {"a_b_c_A": [5.153, 4.94, 5.148], "angles_deg": [90.1, 90.9, 90.0], "volume_per_cation_site_A3": 32.76, "by_element": {"Nd": {"coordination": 7.1, "bond_A": 2.333, "bader_charge_e": 2.2}, "Hf": {"coordination": 6.5, "bond_A": 2.116, "bader_charge_e": 2.73}, "O": {"coordination": 3.3, "bond_A": 2.124, "bader_charge_e": -1.37}}, "mean_anion_shifts_from_fluorite_A": {"tetragonal_along_a": 0.258, "polar_along_c": -0.084, "antipolar_along_c": 0.092}, "mean_stress_in_the_plane_GPa": -10.5}, "gap_eV": {"r²SCAN+rVV10": 4.15, "HSE06": 5.25}}}, "across the cation planes": {"motion": "The threefold oxygens go on through a plane of cations, by the Pbcm structure. That moves charge the opposite way to the other two routes.", "barrier_meV_per_formula_unit": {"r²SCAN+rVV10": 143.6, "r²SCAN": 152.0, "PBEsol": 141.5, "HSE06": 161.3}, "polarisation_uC_per_cm2": {"r²SCAN+rVV10": 65.6, "r²SCAN": 66.6, "PBEsol": 66.0, "LDA": 66.4}, "steepest_slope_as_a_field_there_and_back_MV_per_cm": {"r²SCAN+rVV10": [18.9, 17.6], "r²SCAN": [19.3, 18.4], "PBEsol": [19.1, 18.4]}, "reversed_state's_energy_meV_per_formula_unit": {"r²SCAN+rVV10": 4.5, "r²SCAN": 4.5, "PBEsol": 3.8, "LDA": 3.7}, "no_field": "In LDA the band takes another way, or is too irregular for one.", "r²SCAN+rVV10": {"anions'_mean_travel_against_the_cations_A": 0.685, "effective_charge_of_an_anion_over_that_travel_e": -1.99, "images": {"charge_switched_uC_per_cm2": [0.0, 7.5, 16.2, 28.7, 42.9, 60.0, 81.7, 98.9, 112.8, 123.4, 131.1], "energy_meV_per_formula_unit": [0.0, 10.8, 42.8, 86.7, 126.2, 143.6, 132.4, 95.1, 47.2, 14.4, 4.5], "largest_force_left_eV_per_A": 0.08}}, "top": {"r²SCAN+rVV10": {"a_b_c_A": [5.153, 4.94, 5.122], "angles_deg": [90.3, 90.0, 90.0], "volume_per_cation_site_A3": 32.59, "by_element": {"Nd": {"coordination": 6.4, "bond_A": 2.355, "bader_charge_e": 2.19}, "Hf": {"coordination": 6.2, "bond_A": 2.104, "bader_charge_e": 2.71}, "O": {"coordination": 3.1, "bond_A": 2.101, "bader_charge_e": -1.36}}, "mean_anion_shifts_from_fluorite_A": {"tetragonal_along_a": 0.367, "polar_along_c": 0.602, "antipolar_along_c": 0.604}, "mean_stress_in_the_plane_GPa": -6.3}, "gap_eV": {"r²SCAN+rVV10": 3.82, "HSE06": 4.89}}}}, "easiest_uniform_route": {"r²SCAN+rVV10": "by the tetragonal structure or with the layers changing roles (within 2 meV)", "r²SCAN": "by the tetragonal structure", "PBEsol": "by the tetragonal structure or with the layers changing roles (within 2 meV)", "HSE06": "by the tetragonal structure or with the layers changing roles (within 2 meV)"}, "lowest_free_path_found": {"search": "PET-MAD relaxed 14 paths, towards 3 reversed states. The one that was kept, by its r²SCAN+rVV10 top, began as the route across the cation planes, taken by single rows of oxygen. It has 10 high summits in PET-MAD, of which r²SCAN+rVV10 refined 2.", "barrier_meV_per_formula_unit": {"r²SCAN+rVV10": 30.1, "r²SCAN": 29.1, "PBEsol": 27.7, "LDA": 30.6, "HSE06": 30.3}, "PET-MAD": {"deepest_well_on_the_way_under_both_polar_states_meV_per_formula_unit": 20}, "r²SCAN+rVV10": {"barrier_eV_per_cell": 0.96, "barrier_over_the_lowest_uniform_one": 0.4, "rows_of_oxygen_at_the_top": {"under a fifth of the way": 0, "on their way": 3, "over four fifths of the way": 5}}, "top": {"r²SCAN+rVV10": {"a_b_c_A": [5.153, 4.94, 5.178], "angles_deg": [92.5, 90.4, 90.0], "volume_per_cation_site_A3": 32.92, "by_element": {"Nd": {"coordination": 6.4, "bond_A": 2.332, "bader_charge_e": 2.2}, "Hf": {"coordination": 6.6, "bond_A": 2.111, "bader_charge_e": 2.71}, "O": {"coordination": 3.3, "bond_A": 2.114, "bader_charge_e": -1.36}}, "mean_anion_shifts_from_fluorite_A": {"tetragonal_along_a": 0.295, "polar_along_c": 0.869, "antipolar_along_c": 0.863}, "mean_stress_in_the_plane_GPa": -8.9}, "gap_eV": {"r²SCAN+rVV10": 4.04, "HSE06": 5.13}}}, "changes": {"from": "HfO2 with Nd on 6.25% of the cation sites and compensating vacancies on 1.56% of the O sites, as a (001) film at 0% biaxial strain", "the barrier to uniform reversal by the tetragonal structure, in meV per formula unit": {"r²SCAN+rVV10": 6.3, "r²SCAN": 7.4, "PBEsol": 3.1, "LDA": -1.1, "HSE06": 4.7, "methods_agree_on_the_sign": "too close to tell"}, "the barrier to uniform reversal with the layers changing roles, in meV per formula unit": "Not compared, as the two cases' bands pass by different structures halfway.", "the barrier to uniform reversal across the cation planes, in meV per formula unit": {"r²SCAN+rVV10": -13.2, "r²SCAN": -16.5, "PBEsol": -15.4, "HSE06": -21.5, "methods_agree_on_the_sign": "yes among these, but there is no value in LDA"}, "the barrier on the lowest free path found, in meV per formula unit": {"r²SCAN+rVV10": -8.6, "r²SCAN": -4.3, "PBEsol": -2.4, "LDA": -6.3, "HSE06": -2.5, "methods_agree_on_the_sign": "yes"}, "the polarisation that reverses by the tetragonal structure, in μC/cm²": {"r²SCAN+rVV10": 5.4, "r²SCAN": 5.8, "PBEsol": 5.2, "LDA": 4.4, "methods_agree_on_the_sign": "yes"}, "the polarisation that reverses across the cation planes, in μC/cm²": {"r²SCAN+rVV10": -1.0, "r²SCAN": -1.5, "PBEsol": -0.8, "LDA": 0.0, "methods_agree_on_the_sign": "too close to tell"}}, "r²SCAN+rVV10_structure_at_the_top_by_the_tetragonal_structure": {"cell_A": [[10.306, 0.0, 0.0], [0.0, 9.879, 0.0], [0.06, -0.212, 10.335]], "fractional_positions": {"Nd": "0.9970 0.0035 0.0223; 0.2562 0.4938 0.2692", "Hf": "0.9899 0.0043 0.5269; 0.0107 0.2391 0.2811; 0.0078 0.2496 0.7754; 0.9966 0.5080 0.0239; 0.9925 0.5016 0.5231; 0.0112 0.7512 0.2792; 0.0080 0.7520 0.7717; 0.2520 0.9938 0.2810; 0.2631 0.0124 0.7801; 0.2362 0.2550 0.0214; 0.2426 0.2490 0.5304; 0.2492 0.5108 0.7801; 0.2504 0.7598 0.0220; 0.2411 0.7413 0.5256; 0.5096 0.9917 0.0051; 0.4898 0.0031 0.5248; 0.5118 0.2557 0.2857; 0.4980 0.2640 0.7804; 0.5108 0.5104 0.0206; 0.4939 0.5064 0.5315; 0.5168 0.7409 0.2825; 0.5061 0.7416 0.7732; 0.7541 0.0039 0.2764; 0.7540 0.0130 0.7688; 0.7360 0.2502 0.0288; 0.7421 0.2473 0.5260; 0.7647 0.5043 0.2760; 0.7651 0.5086 0.7822; 0.7400 0.7547 0.0291; 0.7383 0.7425 0.5322", "O": "0.1543 0.1235 0.1576; 0.1063 0.1061 0.3993; 0.1445 0.1097 0.6470; 0.1219 0.1318 0.8894; 0.0881 0.3614 0.1340; 0.1449 0.3529 0.3987; 0.0882 0.3594 0.6345; 0.1498 0.3769 0.8896; 0.1505 0.6140 0.1148; 0.1031 0.6161 0.3944; 0.1440 0.6059 0.6373; 0.1049 0.6222 0.8820; 0.1138 0.8588 0.1470; 0.1662 0.8543 0.3830; 0.0796 0.8505 0.6186; 0.1565 0.8686 0.8787; 0.3565 0.2993 0.1680; 0.3547 0.1273 0.4051; 0.3988 0.1268 0.6679; 0.3634 0.1247 0.9282; 0.4073 0.3740 0.4105; 0.3429 0.3765 0.6552; 0.3950 0.3823 0.9093; 0.4039 0.6370 0.1398; 0.3721 0.6392 0.4063; 0.3882 0.6314 0.6521; 0.3619 0.6327 0.8959; 0.3472 0.9232 0.1110; 0.4166 0.8934 0.3616; 0.3311 0.8947 0.6156; 0.4036 0.8845 0.8648; 0.6169 0.1204 0.1344; 0.6040 0.1050 0.3844; 0.6444 0.1067 0.6267; 0.6061 0.1235 0.8769; 0.5923 0.3755 0.1433; 0.6619 0.3553 0.3798; 0.5891 0.3581 0.6348; 0.6491 0.3765 0.8913; 0.6537 0.6207 0.1484; 0.6122 0.6038 0.3992; 0.6406 0.6116 0.6528; 0.6122 0.6259 0.8973; 0.5911 0.8637 0.1376; 0.6662 0.8517 0.3826; 0.5817 0.8569 0.6325; 0.6487 0.8765 0.8938; 0.8716 0.1448 0.1560; 0.8564 0.1345 0.3999; 0.8922 0.1384 0.6477; 0.8517 0.1455 0.8909; 0.8362 0.3987 0.1116; 0.9085 0.3904 0.3693; 0.8363 0.3947 0.6223; 0.9089 0.3961 0.8677; 0.9046 0.6242 0.1699; 0.8582 0.6324 0.4157; 0.8895 0.6334 0.6633; 0.8586 0.6337 0.9190; 0.8427 0.8805 0.1341; 0.9144 0.8990 0.3665; 0.8303 0.8982 0.6105; 0.8917 0.8865 0.8548"}}, "notes_on_the_results": {"doubts": ["In LDA the band across the cation planes settled on another way than in r²SCAN+rVV10, so its top (141.0 meV per formula unit) isn't counted as this route's barrier."]}, "run_times": ["tighter r²SCAN+rVV10 relaxations of the phases in our DFT code, 7 runs (95 atoms): 76 to 137 s each on 8 vCPUs (AMD EPYC 9755, Intel Xeon).", "one route's r²SCAN+rVV10 relaxations and elastic bands in our DFT code, with starts and steps from PET-MAD, 4 runs (95 atoms): 1,237 to 2,619 s each on 8 vCPUs (AMD EPYC 9755).", "a search for paths with PET-MAD, and its r²SCAN+rVV10 saddles in our DFT code, 2 runs (95 atoms): 1,954 to 3,072 s each on 16 vCPUs (AMD EPYC 9755).", "r²SCAN+rVV10 single points in our DFT code, with a search for lower electronic states and Bader charges (95 atoms): 2,799 s on 8 vCPUs (AMD EPYC 9755).", "the phases, bands and saddle relaxed again in r²SCAN, in our DFT code, with steps from PET-MAD (95 atoms): 3,505 s on 8 vCPUs (AMD EPYC 9755).", "tighter r²SCAN relaxations of the phases in our DFT code (95 atoms): 549 s on 8 vCPUs (AMD EPYC 9755).", "r²SCAN single points in our DFT code, with a search for lower electronic states (95 atoms): 1,484 s on 8 vCPUs (AMD EPYC 9755).", "the phases, bands and saddle relaxed again in PBEsol, in our DFT code, with steps from PET-MAD (95 atoms): 2,996 s on 8 vCPUs (AMD EPYC 9755).", "tighter PBEsol relaxations of the phases in our DFT code (95 atoms): 323 s on 8 vCPUs (AMD EPYC 9755).", "PBEsol single points in our DFT code, with a search for lower electronic states (95 atoms): 843 s on 8 vCPUs (AMD EPYC 9755).", "the phases, bands and saddle relaxed again in LDA, in our DFT code, with steps from PET-MAD (95 atoms): 3,710 s on 8 vCPUs (AMD EPYC 9755).", "tighter LDA relaxations of the phases in our DFT code (95 atoms): 308 s on 8 vCPUs (AMD EPYC 9755).", "LDA single points in our DFT code, with a search for lower electronic states (95 atoms): 615 s on 8 vCPUs (AMD EPYC 9755).", "HSE06 single points in our DFT code, with a search for lower electronic states (95 atoms): 92 s on one H100.", "r²SCAN+rVV10 single points in our DFT code, with a search for lower electronic states and Berry phases (95 atoms): 3,850 s on 8 vCPUs (AMD EPYC 9755).", "r²SCAN single points in our DFT code, with a search for lower electronic states and Berry phases (95 atoms): 3,423 s on 8 vCPUs (AMD EPYC 9755).", "PBEsol single points in our DFT code, with a search for lower electronic states and Berry phases (95 atoms): 2,886 s on 8 vCPUs (AMD EPYC 9755).", "LDA single points in our DFT code, with a search for lower electronic states and Berry phases (95 atoms): 2,689 s on 8 vCPUs (AMD EPYC 9755)."]}